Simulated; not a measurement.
{"material": "amorphous SiO₂/largely crystalline HfO₂ with an oxide layer of 75% Tc and 25% Ba", "family": "dipole layers between amorphous silica and largely crystalline hafnia", "design": {"dopant": "Tc", "codopant": "Ba", "share": 25}, "added_cations_1e14_per_cm2": {"Ba": 1.81, "Tc": 5.44}, "method": "Learned potentials made this structure. NEP89 quenched the two films, and PET-MAD relaxed them, and then, with every mass set to 25 u, melted the middle of the stack at 5000 K, held it at 3200 K for 4.5 ps, cooled it to 1400 K in 9 ps and then to 100 K, and relaxed it. r²SCAN at 500 eV (PAW, Γ point, dipole correction) then relaxed it for up to 12 steps, towards 0.12 eV/Å. Atoms tagged 0 stayed where the potentials put them, and those tagged 2 moved as one body. The undoped stacks' and crystalline oxides' values were calculated beforehand in the DFT code, with the same PAW files. A threshold shift is the vacuum step of a blank, which is the same stack with a layer of HfO₂, less this stack's. In trials with Tc alone, no chain of bonds joined the silica to the hafnia in 8 of 11 cells. The shift of such a cell is that of two separate faces with the oxide between them, and not of a bonded gate stack.", "check_against_measurements": "This method missed its check: for six elements, differences between mean shifts were 0.32 V off, where 0.25 was allowed and predicting no change gives 0.44. That supports a large change's direction, and not its size. The other quantities are unchecked. No measured shift was compared for Ba. No measured shift was compared for Tc.", "limits": "There is no silicon channel, gate metal or fixed charge, and the layer was put at the interface by hand. The potentials have no explicit long-range electrostatics. PET-MAD's energies favour large dipoles more than r²SCAN's do, so it probably exaggerates differences between layers. The slab's free faces can set its gap. The melt's height is fixed by an assumed volume for each oxide, which the added thickness mostly repeats.", "note": "This is one small glass. Its step scatters from glass to glass by 0.6 to 1.2 V, depending on the layer, so only the mean of many is a prediction. A state's shares are as the DFT code divides it among the atoms, and another division would give other shares.", "zero_of_the_shifts": "The blank only adds HfO₂ to HfO₂, which should shift nothing, yet its vacuum step lies 0.26 ± 0.05 V from that of the stack with no layer, for an unknown cause. So the zero of these shifts is unsure by about that much, and those from the blank were mostly more negative than the measured ones.", "r2SCAN": {"vacuum_step_hafnia_less_silica_eV": -0.016, "slab_gap_eV": 0.939, "highest_filled_state_shares": {"Si": 0.0, "O": 0.95, "Hf": 0.05, "Tc": 0.0, "Ba": 0.0}, "lowest_empty_state_shares": {"Si": 0.01, "O": 0.51, "Hf": 0.01, "Tc": 0.48, "Ba": 0.0}, "threshold_shift_V": -0.945, "largest_force_left_eV_per_angstrom": 0.345, "dopants": {"Ba": {"effective_coordination_number": 4.56, "oxygen_bond_angstrom": 2.645, "share_of_its_oxygens_on_Si": 0.18, "share_of_its_oxygens_on_Hf": 0.36}, "Tc": {"effective_coordination_number": 4.07, "oxygen_bond_angstrom": 1.744, "share_of_its_oxygens_on_Si": 0.11, "share_of_its_oxygens_on_Hf": 0.48}}, "Si_O_Si_bridges": 46, "oxygens_on_one_Si": 4, "O_O_bonds": 0}, "structure_from_the_learned_potentials": {"cell_angstrom": [10.5, 10.5, 32.0], "elements": "Si O Si O O Si Si O Si O O O O Si O Si O O O O Si O Si O O Si Si Si O O O O Si O O Si O O O Si O O O Si O Si O O O O O O O Si Si O O O O O O O Si Si Si O Si O O Si O O Hf Hf Hf Hf Hf O O O Hf Hf O Hf Hf O O O O O O Hf O O O O O O Hf Hf O Hf O O O O O O Hf O O O Hf O Hf O Hf Hf O O O O O Hf O Hf O O O O O Hf Hf O Hf Hf O O O O O O O O O O Tc O Ba O Tc O Ba O O O O O O O O O O O Tc O O O O O Tc O Tc O Tc", "tags": "1111001010010000000001011110000101010010101000101011001100011111111100112221222221112211211212121111121211121212221211212212121212211221211121221111111111111111111111111111111", "positions_angstrom": [[6.991, 4.758, 9.3], [2.098, 1.817, 12.065], [0.491, 1.945, 12.394], [2.673, 7.809, 18.868], [0.617, 8.298, 5.917], [5.634, 7.336, 8.598], [5.192, 4.741, 11.695], [6.863, 6.361, 9.047], [9.466, 9.881, 11.294], [8.092, 10.269, 7.994], [0.619, 5.64, 6.053], [5.077, 8.132, 9.921], [3.835, 1.949, 5.427], [0.667, 4.243, 6.883], [4.625, 6.351, 7.772], [8.202, 0.136, 6.399], [4.425, 3.103, 7.668], [7.179, 9.641, 5.587], [0.771, 4.534, 8.481], [8.822, 2.155, 8.628], [4.677, 1.736, 8.507], [5.589, 4.392, 10.088], [8.435, 2.931, 7.261], [2.587, 8.768, 9.573], [7.985, 3.316, 12.814], [2.577, 6.309, 11.697], [2.977, 1.111, 10.877], [1.352, 7.004, 6.513], [7.817, 1.752, 6.276], [5.42, 7.312, 5.426], [9.778, 3.491, 6.561], [0.13, 9.296, 10.36], [3.579, 0.453, 6.07], [3.989, 4.032, 15.922], [2.006, 3.444, 6.45], [3.775, 8.742, 10.656], [9.753, 10.49, 5.919], [1.272, 7.04, 8.146], [3.445, 7.71, 11.874], [5.799, 8.831, 5.992], [3.808, 10.242, 11.317], [2.869, 7.014, 5.964], [9.201, 3.968, 15.49], [7.788, 0.97, 9.042], [6.238, 1.427, 8.831], [0.658, 9.84, 6.415], [10.213, 6.488, 10.159], [2.009, 0.063, 5.86], [8.205, 4.331, 10.316], [0.725, 9.852, 8.024], [5.381, 3.29, 12.443], [8.269, 0.206, 10.479], [3.978, 0.544, 7.648], [3.627, 3.347, 6.273], [10.07, 6.887, 11.744], [1.779, 0.744, 9.856], [5.976, 8.555, 7.585], [4.214, 4.76, 5.674], [7.401, 4.099, 7.784], [1.114, 6.72, 12.356], [9.242, 8.35, 12.029], [4.0, 1.964, 9.98], [8.895, 4.157, 11.776], [0.956, 5.948, 9.264], [6.586, 2.647, 13.29], [3.6, 5.126, 12.124], [1.335, 9.767, 9.445], [9.232, 5.641, 12.379], [4.566, 9.791, 5.509], [4.319, 6.324, 6.169], [10.267, 3.214, 11.673], [2.271, 5.88, 10.175], [6.941, 4.407, 25.043], [9.528, 2.654, 26.141], [4.278, 9.656, 26.134], [2.821, 7.953, 21.112], [9.53, 9.654, 26.139], [8.381, 0.908, 26.567], [5.532, 6.155, 24.558], [2.81, 6.156, 24.754], [1.694, 4.407, 25.045], [5.687, 6.195, 22.364], [4.157, 9.48, 20.681], [0.458, 2.537, 22.367], [9.527, 6.153, 26.141], [5.572, 4.41, 26.518], [2.004, 6.003, 21.142], [1.173, 4.361, 22.989], [0.321, 7.909, 26.507], [4.395, 6.304, 20.469], [1.622, 9.644, 20.845], [1.694, 7.907, 25.038], [10.124, 2.198, 20.471], [8.38, 4.407, 26.569], [7.672, 4.063, 19.583], [0.321, 4.402, 26.515], [6.697, 0.907, 22.953], [1.511, 0.897, 22.893], [1.016, 2.875, 19.224], [3.096, 0.725, 20.406], [4.579, 1.329, 19.246], [6.943, 7.902, 25.039], [4.28, 7.812, 22.532], [2.807, 2.659, 24.757], [2.166, 2.73, 20.91], [4.809, 3.832, 19.76], [10.207, 4.558, 18.893], [0.283, 2.649, 24.559], [5.481, 2.622, 22.498], [8.062, 6.153, 24.747], [6.907, 9.661, 21.089], [5.528, 2.665, 24.558], [6.944, 0.907, 25.039], [2.807, 9.658, 24.746], [0.238, 9.724, 22.413], [5.57, 0.908, 26.506], [6.296, 2.237, 18.902], [5.342, 9.683, 22.359], [8.381, 7.9, 26.567], [8.347, 6.472, 18.69], [8.056, 2.659, 24.753], [3.131, 7.911, 26.564], [9.39, 9.682, 20.81], [4.278, 2.658, 26.144], [1.533, 7.96, 22.8], [1.692, 0.907, 25.04], [9.499, 1.006, 22.638], [3.131, 0.905, 26.565], [9.814, 6.895, 20.612], [0.28, 9.658, 24.554], [5.572, 7.907, 26.51], [8.207, 8.021, 21.404], [8.103, 0.867, 21.167], [3.13, 4.41, 26.574], [4.279, 6.157, 26.143], [0.301, 6.147, 22.356], [5.53, 9.653, 24.551], [6.36, 2.74, 14.919], [4.02, 4.299, 22.161], [6.507, 4.402, 22.944], [0.286, 6.152, 24.56], [4.411, 0.43, 14.956], [0.321, 0.902, 26.513], [8.054, 9.654, 24.757], [7.172, 6.311, 21.026], [4.227, 1.049, 22.164], [5.335, 4.826, 16.551], [9.158, 1.279, 15.96], [10.132, 10.075, 18.412], [10.166, 0.537, 12.242], [8.872, 5.268, 19.79], [6.165, 5.722, 15.333], [5.779, 7.727, 13.747], [7.909, 1.068, 19.114], [2.426, 4.479, 19.085], [6.391, 3.75, 17.456], [6.134, 1.217, 16.927], [9.511, 4.694, 21.556], [1.942, 6.091, 16.737], [6.115, 5.91, 12.207], [0.701, 2.794, 16.953], [4.734, 5.953, 17.66], [3.78, 8.082, 16.146], [1.147, 8.71, 16.735], [2.446, 7.648, 17.13], [1.729, 1.091, 18.846], [9.514, 7.98, 22.857], [6.641, 2.318, 20.935], [0.506, 2.28, 14.027], [6.899, 9.827, 15.198], [3.503, 4.755, 20.457], [6.609, 1.016, 13.313], [6.022, 0.806, 15.24], [6.743, 7.913, 22.939], [10.148, 2.604, 15.599]]}, "structure_after_r2SCAN": {"cell_angstrom": [10.5, 10.5, 32.0], "elements": "Si O Si O O Si Si O Si O O O O Si O Si O O O O Si O Si O O Si Si Si O O O O Si O O Si O O O Si O O O Si O Si O O O O O O O Si Si O O O O O O O Si Si Si O Si O O Si O O Hf Hf Hf Hf Hf O O O Hf Hf O Hf Hf O O O O O O Hf O O O O O O Hf Hf O Hf O O O O O O Hf O O O Hf O Hf O Hf Hf O O O O O Hf O Hf O O O O O Hf Hf O Hf Hf O O O O O O O O O O Tc O Ba O Tc O Ba O O O O O O O O O O O Tc O O O O O Tc O Tc O Tc", "tags": "1111001010010000000001011110000101010010101000101011001100011111111100112221222221112211211212121111121211121212221211212212121212211221211121221111111111111111111111111111111", "positions_angstrom": [[6.983, 4.755, 9.293], [2.096, 1.829, 12.035], [0.488, 1.949, 12.337], [2.773, 7.192, 18.632], [0.617, 8.298, 5.917], [5.634, 7.336, 8.598], [5.203, 4.688, 11.657], [6.863, 6.361, 9.047], [9.469, 9.867, 11.287], [8.092, 10.269, 7.994], [0.619, 5.64, 6.053], [5.074, 8.127, 9.914], [3.835, 1.949, 5.427], [0.667, 4.243, 6.883], [4.625, 6.351, 7.772], [8.202, 0.136, 6.399], [4.425, 3.103, 7.668], [7.179, 9.641, 5.587], [0.771, 4.534, 8.481], [8.822, 2.155, 8.628], [4.677, 1.736, 8.507], [5.574, 4.358, 10.04], [8.435, 2.931, 7.261], [2.592, 8.758, 9.581], [7.994, 3.31, 12.82], [2.597, 6.286, 11.695], [2.978, 1.105, 10.864], [1.352, 7.004, 6.513], [7.817, 1.752, 6.276], [5.42, 7.312, 5.426], [9.778, 3.491, 6.561], [0.141, 9.295, 10.355], [3.579, 0.453, 6.07], [3.931, 3.241, 15.879], [2.006, 3.444, 6.45], [3.781, 8.734, 10.666], [9.753, 10.49, 5.919], [1.272, 7.04, 8.146], [3.451, 7.689, 11.869], [5.799, 8.831, 5.992], [3.797, 10.24, 11.31], [2.869, 7.014, 5.964], [9.318, 3.888, 15.671], [7.788, 0.97, 9.042], [6.238, 1.427, 8.831], [0.658, 9.84, 6.415], [10.229, 6.474, 10.165], [2.009, 0.063, 5.86], [8.19, 4.328, 10.312], [0.725, 9.852, 8.024], [5.398, 3.218, 12.372], [8.281, 0.194, 10.462], [3.978, 0.544, 7.648], [3.627, 3.347, 6.273], [10.085, 6.874, 11.75], [1.787, 0.741, 9.837], [5.976, 8.555, 7.585], [4.214, 4.76, 5.674], [7.401, 4.099, 7.784], [1.132, 6.69, 12.352], [9.272, 8.338, 12.02], [4.002, 1.961, 9.974], [8.887, 4.153, 11.766], [0.967, 5.945, 9.264], [6.608, 2.531, 13.177], [3.623, 5.101, 12.116], [1.344, 9.76, 9.441], [9.25, 5.623, 12.381], [4.566, 9.791, 5.509], [4.319, 6.324, 6.169], [10.257, 3.211, 11.616], [2.287, 5.868, 10.17], [7.199, 3.864, 24.824], [9.786, 2.111, 25.923], [4.536, 9.113, 25.915], [3.071, 7.394, 20.905], [9.788, 9.11, 25.92], [8.639, 0.364, 26.348], [5.79, 5.612, 24.34], [3.068, 5.613, 24.535], [1.952, 3.864, 24.826], [5.935, 5.628, 22.147], [4.399, 8.921, 20.453], [0.708, 1.992, 22.165], [9.785, 5.609, 25.922], [5.83, 3.866, 26.299], [2.258, 5.434, 20.935], [1.406, 3.819, 22.766], [0.58, 7.366, 26.289], [4.634, 5.763, 20.256], [1.858, 9.09, 20.602], [1.952, 7.364, 24.819], [10.399, 1.633, 20.255], [8.638, 3.864, 26.35], [7.976, 3.493, 19.283], [0.579, 3.859, 26.296], [6.959, 0.377, 22.724], [1.776, 0.358, 22.645], [1.279, 2.353, 19.039], [3.372, 0.168, 20.21], [4.861, 0.782, 19.047], [7.201, 7.358, 24.82], [4.529, 7.274, 22.315], [3.065, 2.116, 24.539], [2.454, 2.272, 20.701], [5.03, 3.283, 19.554], [10.506, 4.055, 18.66], [0.541, 2.106, 24.34], [5.736, 2.099, 22.29], [8.32, 5.61, 24.529], [7.146, 9.117, 20.867], [5.787, 2.122, 24.339], [7.203, 0.364, 24.821], [3.065, 9.114, 24.527], [0.487, 9.178, 22.203], [5.828, 0.365, 26.288], [6.561, 1.697, 18.687], [5.604, 9.128, 22.145], [8.639, 7.356, 26.348], [8.61, 5.957, 18.487], [8.315, 2.115, 24.534], [3.389, 7.367, 26.346], [9.627, 9.141, 20.622], [4.536, 2.115, 25.925], [1.786, 7.416, 22.568], [1.95, 0.363, 24.821], [9.746, 0.463, 22.43], [3.389, 0.362, 26.346], [10.064, 6.352, 20.399], [0.538, 9.115, 24.335], [5.83, 7.364, 26.292], [8.448, 7.466, 21.191], [8.34, 0.324, 20.961], [3.388, 3.867, 26.356], [4.538, 5.614, 25.925], [0.544, 5.6, 22.144], [5.788, 9.109, 24.332], [6.324, 2.407, 14.786], [4.319, 3.789, 21.961], [6.79, 3.852, 22.724], [0.545, 5.609, 24.342], [4.744, -0.188, 14.617], [0.579, 0.358, 26.294], [8.312, 9.111, 24.538], [7.415, 5.756, 20.807], [4.496, 0.507, 21.935], [5.278, 4.151, 16.316], [8.9, 1.197, 15.507], [10.478, 9.545, 18.312], [10.176, 0.537, 12.22], [9.144, 4.724, 19.545], [5.928, 5.06, 14.994], [5.731, 7.427, 13.925], [8.152, 0.515, 18.878], [2.68, 3.953, 18.852], [6.464, 3.238, 17.25], [6.348, 0.668, 16.628], [9.762, 4.152, 21.306], [1.993, 5.436, 16.514], [6.153, 5.842, 12.138], [0.599, 2.108, 16.858], [4.703, 5.337, 17.38], [3.824, 7.46, 15.91], [1.207, 8.036, 16.52], [2.51, 6.985, 16.912], [2.028, 0.594, 18.64], [9.763, 7.429, 22.644], [6.889, 1.791, 20.71], [0.502, 2.321, 13.967], [7.301, 9.532, 14.713], [3.741, 4.209, 20.242], [6.76, 0.913, 13.02], [6.29, 0.41, 14.916], [6.99, 7.367, 22.714], [10.065, 2.414, 15.51]]}, "run_times": ["melt and quench of 2 cells with the learned potential PET-MAD, 64 runs (175 atoms): 2,248 to 10,662 s each on 4 vCPUs (AMD EPYC, Intel Xeon).", "r²SCAN relaxation, 127 runs (175 atoms): 218 to 2,602 s each on 16 vCPUs (AMD EPYC, Intel Xeon).", "HSE06 single point, 2 runs (175 atoms): 895 to 1,028 s each on 16 vCPUs (AMD EPYC)."]}